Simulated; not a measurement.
{"formula": "YbAs", "space_group": "Fm-3m", "property": "the elastic constants, and the bulk, shear and Young's moduli", "method": {"name": "small strains, starting from the crystal as relaxed in optB86b-vdW", "program": "VASP 6.6.1", "run_in": "optB86b-vdW", "as_run": ["VASP strained the relaxed crystal, in optB86b-vdW."], "in_general": "The cell is strained slightly along each independent direction, its atoms are relaxed, and the elastic constants are read from the stresses, in the ground state's own method and magnetic order. The moduli are Hill's means for a dense polycrystal at 0 K. They say how a perfect crystal gives at first, and nothing of when it yields or breaks. Our DFT code, VASP or ABINIT gives the forces and stresses, and our own scripts fit the constants to them. Outside our DFT code they also relax the atoms, and they correct VASP's stress for its cutoff."}, "notes": ["VASP strained the relaxed crystal, in optB86b-vdW."], "caution": "Some of these results are doubtful; see the notes after them.", "structure": {"cell": {"a": 5.747}, "sites": [["Yb", "4a", 0, 0, 0], ["As", "4b", 0.5, 0.5, 0.5]], "relaxed_in": "optB86b-vdW", "starting_structure": "a measured one from the Crystallography Open Database"}, "values": {"bulk_modulus_in_GPa": 63, "shear_modulus_in_GPa": 33, "Young's_modulus_in_GPa": 83}, "notes_on_the_results": {"notes": ["Elastic constants in GPa (atoms relaxed under strains of about 2%): C₁₁ = 161, C₁₂ = 14.8, C₄₄ = 17.6.", "A polycrystal, by Hill's mean: bulk modulus 63.4 GPa, shear modulus 32.5 GPa, Young's modulus 83.3 GPa, Poisson's ratio 0.28. The crystal is so anisotropic that the mean is only a rough guide, since Reuss's and Voigt's bounds put the shear modulus between 25.3 and 39.7 GPa."]}, "run_times": {"this_calculation": ["The learned potential PET-OMat, finite-difference Hessian to precondition DFT's relaxation, 2 runs (2 atoms): 1 s each on 4 vCPUs (Intel Xeon).", "VASP, optB86b-vdW relaxation in a fixed cell for the elastic constants, 2 runs (2 atoms, 20×20×20 k-mesh, 1 step): 3.8 to 4.1 min each on 16 vCPUs.", "Together these used 2.1 vCPU-hours."]}}